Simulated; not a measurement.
{"formula": "Ti6CoNi5", "space_group": "C2/m", "property": "orbital make-up of the electronic states", "method": {"name": "r²SCAN, with Löwdin's projections of the states", "program": "our DFT code", "known_error": "In our tests on 61 crystals, our DFT code and VASP agreed within 0.05 eV on a centre and 1 point on a share nine times in ten, but another choice of orbitals often changes a share by 10 to 60% of itself, and typically moves a centre by 0.1 eV, or by 0.3 for an early metal's d and 0.7 for a metal's p."}, "notes": ["Our DFT code projects the states on free atoms' orbitals, made orthogonal by Löwdin's method, and our own script averages over energy, so counts and shares are approximate.", "A shell's centre is the mean energy of the middle 80% of its filled states, over all its element's atoms, and its marks are the means around their 10% and 90% points. Its count includes its share of the bonds, so a formally empty shell has one too.", "Energies are from the Fermi level, and states are counted down to −12 eV, or −17 for Ti 3d. A shell may have gaps between its marks, so its centre is a mean and needn't be a level. Weight in a distant band can pull a mark far out, and the centre too.", "Densities of states are of both spins, and are converged to about 5%, except beside narrow peaks and in dips. Those at the Fermi level are averaged over about 0.1 eV, so beside a steep edge they take in its tail.", "The rest of the states lies in shells that aren't named, such as most elements' outer s, or in no orbital, as between the atoms. Most metals' empty p shells aren't projected on, so their neighbours' counts and shares take in part of that weight.", "The remaining notes are on the crystal's structure and ground state.", "r²SCAN puts the magnetic metals Cr, Fe and Co too low in energy beside many of their compounds, so one that has been made can seem unstable, most of all where that element is among its competing phases.", "r²SCAN can give a metal moments that are too large, or that the real one lacks, and can choose the wrong order."], "caution": "The crystal's structure or ground state is in some doubt; see the notes after the results.", "values": {"filled_shells": {"Ti 3d": {"electrons_per_atom": 3.0, "centre_eV": -2.14, "lower_mark_eV": -4.1, "upper_mark_eV": -0.3}, "Co 3d": {"electrons_per_atom": 7.8, "centre_eV": -2.5, "lower_mark_eV": -3.9, "upper_mark_eV": -1.2}, "Ni 3d": {"electrons_per_atom": 8.8, "centre_eV": -2.5, "lower_mark_eV": -3.6, "upper_mark_eV": -1.3}}, "states_at_the_fermi_level_per_eV_per_atom": 0.75, "mean_states_per_eV_per_atom_in_ranges_from_the_fermi_level": {"−1.5 to 0 eV": 0.82, "−0.3 to 0 eV": 0.9, "0 to 0.3 eV": 0.8, "0 to 1.5 eV": 1.1}, "shares_at_the_fermi_level_percent": {"Ti 3d": 52, "Ni 3d": 27, "Co 3d": 4, "the rest": 17}, "states_at_the_fermi_level_per_eV_per_atom_of_its_element": {"Ti 3d": 0.78, "Co 3d": 0.36, "Ni 3d": 0.48}}, "structure": {"cell": {"a": 13.745, "b": 4.147, "c": 6.368, "beta": 117.89}, "sites": [["Ti", "4i", 0.1601, 0, 0.9117], ["Ti", "4i", 0.178, 0, 0.4286], ["Ti", "4i", 0.4816, 0, 0.734], ["Co", "2a", 0, 0, 0], ["Ni", "2c", 0, 0, 0.5], ["Ni", "4i", 0.3356, 0, 0.8755], ["Ni", "4i", 0.337, 0, 0.2973]], "relaxed_in": "r²SCAN", "starting_structure": "a calculated one from the Alexandria database"}, "ground_state": {"method": "r²SCAN", "program": "our DFT code", "energy_above_hull_meV_per_atom": 43, "magnetic_order": "ferrimagnetic", "kind_of_order_is_decided_in_this_method": false}, "notes_on_the_results": {"notes": ["Within 1.5 eV of the Fermi level the density of states, per eV and atom and averaged over about 0.1 eV, is highest (1.47) at +1.40 eV. Within 1.5 eV of the Fermi level it is lowest (0.56) at −1.05 eV.", "The remaining notes are on the crystal's structure and ground state.", "The magnetic order is undecided, since the lowest states are too close to rank with confidence."]}, "run_times": {"this_property": ["Our DFT code, r²SCAN single point with density of states (12 atoms, 567 k-points, 3,468-point k-mesh for the density of states, spin-polarised): 3.6 min on 16 vCPUs (AMD EPYC)."]}}